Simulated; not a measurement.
{"step": "BBB* → B2* + B*", "face": "MnP-type RhSi(011)", "about": "Part of a survey of atoms and small clusters of C, B, Si and P, some with N or O, which a precursor or co-reactant might leave in the thermal atomic layer deposition of RhSi on itself. The slab was cut from the crystal at rev-vdW-DF2's lattice (a = 5.570, b = 3.107, c = 6.393 Å), and is 7.0 Å thick, with its lowest 50% of atoms held and Si outermost. In rev-vdW-DF2 it had the lowest surface energy of 38 endings of 9 low-index faces that aren't polar, each in its smallest cell, at chemical potentials midway between those of the film's equilibria with its two neighbouring solids. In rev-vdW-DF2's tests of this slab with Cl, CO and an adatom, a finer k-mesh than the energies' moved an energy of adsorption by up to 0.02 eV (1.2%), and more held layers by 0.05 eV (3.8%), where the percentages are of those energies' mean size. The film is taken to be this form of the crystal, though it may grow in another, or be amorphous.", "method": "Plane-wave PAW DFT in our DFT code. rev-vdW-DF2 made the structures and vibrations, from starts that learned potentials proposed, and r²SCAN+rVV10, optB88-vdW and RPBE are single points on those structures. optB88-vdW is close kin to rev-vdW-DF2, so their agreement shows little, and RPBE has no dispersion, so it binds large fragments too weakly. A star marks what is adsorbed. Each fragment is alone in its cell on a clean face, where a film that grows is crowded and rough. Energies are electronic, with no zero-point energy unless they say so. The slab is Rh48Si48, with its lowest 48 atoms held, in a cell of 1.58 nm² by 22.5 Å, with a dipole correction. Its k-mesh is 2×2 shifted for structures and 2×2 shifted for energies, which are extrapolated from a Gaussian smearing of 0.2 eV. Each energy had a search for lower electronic states. rev-vdW-DF2's also tested for a magnet, and the other methods have spin only where it found one. Wavenumbers are with the slab held still, so by the reduced mass the stretch of a bond to one of its atoms is too low, by up to about half where that atom is much the lighter. Reactants and products are each at their lowest found, and apart, from runs that aren't among those timed here. Atoms count as bonded within 1.22 times the sum of their covalent radii plus 0.1 Å, and hollows of different stacking aren't told apart.", "search": "The learned potential PET-MAD began 18 scans and 40 guesses with the bonds half made, and refined the lowest, which it also tried at 24 other places. Another learned potential climbed from 32 copies of the lowest tops. DFT tried 3 of the lowest paths, and a lower one may exist. Moves between sites and conformers are taken to be faster than the step. One calculator jumped between all these structures, which is the likely cause of any warning on its trajectory's energy.", "known_errors": ["Against 15 barriers of small molecules on Ru, Rh, Ir and NiAl, derived from measurements (three are those of functionals that match molecular beams, one of them RPBE), the mean absolute error was 0.41 eV (46% of the mean size) in rev-vdW-DF2, 0.50 (55%) in r²SCAN+rVV10, 0.35 (39%) in optB88-vdW and 0.16 (18%) in RPBE. On average rev-vdW-DF2 put the 7 from the gas 0.56 eV (77%) too low, the 5 splittings on the surface 0.29 eV (31%) too low and the 3 recombinations 0.28 eV (22%) too high. In rev-vdW-DF2, 29 differences between them of over 0.2 eV (0.87 on average) were 58% off, and 86% had the right sign. So rev-vdW-DF2 missed our pass mark (0.2 eV and 25%, with differences under 50% off and 85% right in sign). RPBE met it. Trends between faces are barely tested. No measured case had a halogen, a precursor or a large ligand, or was on Mo or a silicide.", "No measured case had B, Si, P, a bare cluster or a C–C scission, and the error in an energy of formation grows with each atom.", "A random 162 steps were searched again on PET-MAD alone, about three times as hard and from another seed. In rev-vdW-DF2 its top was over 0.1 eV lower (about 14% of a typical barrier) in 24, and that much higher in 11. Only 10 of the lower ones were converged saddles that lead to the products, and those were at most 0.5 eV lower.", "As a test of the program alone, VASP made r²SCAN+rVV10 single points on the same structures for 1099 steps of smaller fragments without spin. Its barriers differed from our DFT code's by a mean 0.004 eV (0.6% of their mean size), and by at most 0.03."], "outcome": "The top is a saddle that was converged on DFT's forces, with a negative curvature along its mode. DFT relaxations from its two sides gave the structures before and after it. Those could stop at 0.05 eV/Å, so either may be a shelf and no true minimum.", "top_above_the_reactants_eV": {"rev-vdW-DF2": 0.92, "r²SCAN+rVV10": 0.98, "optB88-vdW": 0.9, "RPBE": 0.98, "range": "0.08 eV, 8% of their mean size (0.08 eV without RPBE)"}, "reaction_energy_eV": {"rev-vdW-DF2": 0.71, "r²SCAN+rVV10": 0.71, "optB88-vdW": 0.71, "RPBE": 0.77, "range": "0.06 eV, 8% of their mean size (0.00 eV without RPBE)", "signs": "agree"}, "rates": {"about": "By transition-state theory, at kT/h over the highest in free energy of the top and the two sides, with no tunnelling, diffusion or count of equivalent paths. Where two fragments meet, a constant is per site, and is to be multiplied by both coverages. The adsorbate's atoms vibrate harmonically on a rigid slab, with imaginary modes and those under 50 cm⁻¹ raised to that, which understates the entropy of what is loosely bound.", "°C": [200, 300, 400], "forward": {"rev-vdW-DF2_zero_point_change_to_the_top_eV": -0.01, "rev-vdW-DF2_prefactor_over_the_top_at_300_°C_per_s": "3.6e+12", "log10_rate_constant_per_s": {"rev-vdW-DF2": [2.9, 4.6, 5.8], "r²SCAN+rVV10": [2.2, 4.0, 5.3], "optB88-vdW": [3.1, 4.8, 5.9], "RPBE": [2.3, 4.1, 5.4], "range": [0.9, 0.8, 0.6], "range_without_RPBE": [0.9, 0.8, 0.6]}}, "backward": {"rev-vdW-DF2_zero_point_change_to_the_top_eV": -0.02, "rev-vdW-DF2_prefactor_over_the_top_at_300_°C_per_s": "7.5e+12", "log10_rate_constant_per_s": {"rev-vdW-DF2": [10.9, 11.2, 11.5], "r²SCAN+rVV10": [10.1, 10.6, 11.0], "optB88-vdW": [11.1, 11.4, 11.7], "RPBE": [10.9, 11.3, 11.5], "range": [1.0, 0.8, 0.7], "range_without_RPBE": [1.0, 0.8, 0.7]}}}, "in_rev-vdW-DF2": {"apart": {"BBB*": "B to 2 Rh and 2 Si; B to 2 Rh and 1 Si; B to 3 Rh and 2 Si", "B*": "B to 2 Rh and 2 Si", "B2*": "B to 2 Rh and 2 Si (×2)"}, "along_the_path": {"before": {"eV_against_the_top_on_the_structures_mesh": -0.6, "parting_B2–B3_Å": 1.62, "bonded": "B to 2 Rh and 2 Si (×2); B to 1 Rh and 1 Si"}, "top": {"eV_against_the_top_on_the_structures_mesh": 0.0, "parting_B2–B3_Å": 2.34, "bonded": "B to 2 Rh and 2 Si (×3)"}, "after": {"eV_against_the_top_on_the_structures_mesh": -0.08, "parting_B2–B3_Å": 2.94, "bonded": "B to 2 Rh and 2 Si (×3)"}}, "at_the_top": {"bonds_to_the_slab_Å": {"B1–Rh(s)": [2.06, 2.15], "B1–Si(s)": [2.18, 2.22], "B2–Rh(s)": [2.02, 2.22], "B2–Si(s)": [2.27, 2.37], "B3–Si(s)": [1.96, 1.97], "B3–Rh(s)": [2.17, 2.27]}, "own_bonds_Å": {"B1–B2": 1.64}, "bader_charge_e": -1.3, "bader_charges_e": {"B1": -0.28, "B2": -0.07, "B3": -0.95}, "work_function_eV": {"clean": 4.84, "with_it": 4.9}, "d_band_centre_of_the_bonded_atoms_when_clean_eV": -2.06, "largest_move_of_a_slab_atom_Å": 0.51, "wavenumbers_cm-1": "115i 287 346 416 439 461 552 701 951", "structure_Å": "B1 0.00 0.00 0.58; B2 -0.82 -1.41 0.64; B3 0.49 -3.31 1.00; Si(s) -0.49 -0.51 -1.53; Rh(s) 1.56 0.67 -0.60; Rh(s) -1.04 1.65 -0.32; Si(s) 1.43 -1.65 0.49; Rh(s) -2.68 -0.89 -0.45; Rh(s) -0.82 -2.93 -0.68; Rh(s) 1.85 -3.74 -0.77; Si(s) -0.06 -5.07 0.33"}}, "run_times": ["a search for a fragment's poses with the learned potential PET-MAD (99 atoms): 327 s on 16 vCPUs (Intel Xeon).", "a search for a step's saddles with the learned potential PET-MAD (99 atoms): 1,303 s on 16 vCPUs (Intel Xeon).", "rev-vdW-DF2 search for a saddle and its ends in our DFT code, with the learned potential PET-MAD choosing the steps, 2 runs (99 atoms): 452 to 2,953 s each on 16 vCPUs (AMD EPYC, Intel Xeon).", "rev-vdW-DF2 relaxation of a slab in our DFT code (96 atoms): 34 s on 16 vCPUs (AMD EPYC).", "rev-vdW-DF2 single point on a slab in our DFT code, with a search for lower electronic states, 3 runs (96 to 99 atoms): 20 to 276 s each on 16 vCPUs (AMD EPYC).", "r²SCAN+rVV10 single point on a slab in our DFT code, with a search for lower electronic states, 2 runs (96 to 99 atoms): 98 to 126 s each on 16 vCPUs (AMD EPYC).", "optB88-vdW single point on a slab in our DFT code, with a search for lower electronic states, 2 runs (96 to 99 atoms): 34 to 121 s each on 16 vCPUs (AMD EPYC, Intel Xeon).", "RPBE single point on a slab in our DFT code, with a search for lower electronic states, 2 runs (96 to 99 atoms): 19 to 52 s each on 16 vCPUs (AMD EPYC, Intel Xeon).", "searches for saddles and their ends with a learned potential, and not DFT (99 atoms): 12 s on one shared H100.", "rev-vdW-DF2 force constants of an adsorbate by finite differences in our DFT code (99 atoms): 948 s on 16 vCPUs (Intel Xeon)."]}